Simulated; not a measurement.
{"formula": "CsLiZnS2", "space_group": "I-4m2", "property": "relaxed structure and formation energy", "method": {"name": "r²SCAN", "program": "dft", "known_error": "On compounds other than oxides and halides in our tests, it missed measured formation enthalpies by 0.06 eV per atom and volumes by 1.6% on average. Its competing phases and elements may have used any of our builds. Put on one zero, their energies agreed within 0.13 meV per atom in nine of ten, but about one magnetic run in fifty ended in another state."}, "notes": ["A learned potential took the relaxation's first steps, and DFT finished it. No distortion of lower symmetry was looked for, except any that an order of spins or orbitals brings, so the crystal may be unstable against one.", "The hull is built from a list of measured and predicted phases of these elements, in the same method. Most of those were relaxed by a learned potential and then loosely by DFT, which in a few left the potential's cell as it was.", "The formation energy is relative to bcc Cs, bcc Li, hcp Zn and orthorhombic S₈.", "Our list of phases has no other structure of this formula, so none was compared.", "The relaxed crystal is itself among the listed phases, one from the Materials Project.", "The gap in r²SCAN is typically 20 to 30% too narrow, by our tests."], "structure": {"cell": {"a": 4.045, "c": 14.157}, "sites": [["Cs", "2a", 0, 0, 0], ["Li", "2c", 0, 0.5, 0.25], ["Zn", "2d", 0, 0.5, 0.75], ["S", "4e", 0, 0, 0.3414]], "relaxed_in": "r²SCAN", "before_relaxation": {"source": "a calculated one from the Materials Project", "space_group": "I-4m2", "cell": {"a": 4.085, "c": 14.285}, "sites": [["Cs", "2a", 0, 0, 0], ["Li", "2c", 0, 0.5, 0.25], ["Zn", "2d", 0, 0.5, 0.75], ["S", "4e", 0, 0, 0.3418]]}}, "values": {"formation_energy_eV_per_atom": -1.339, "energy_above_hull_meV_per_atom": 0, "cohesive_energy_eV_per_atom": 3.27, "band_gap_eV": 3.18, "gap_is_direct": true, "least_direct_gap_eV": 3.18, "density_g_per_cm3": 3.86, "volume_Å3_per_atom": 23.16, "magnetic_order": "none", "dimensions_of_bonding": 3, "is_polar": false, "nearest_neighbours_Å": {"Li–S": 2.4, "Zn–S": 2.4, "Cs–S": 3.64}, "neighbours": {"Cs": "8 S at 3.64 Å [CsS₈ cube]", "Li": "4 S at 2.40 Å and 4 Zn at 2.86 Å [LiS₄ tetrahedron, angles 107 to 115°]", "Zn": "4 S at 2.40 Å and 4 Li at 2.86 Å [ZnS₄ tetrahedron, angles 107 to 115°]", "S": "2 Li at 2.40 Å, 2 Zn at 2.40 Å and 4 Cs at 3.64 Å"}, "lowest_mixture_of_other_formulas": [{"formula": "Cs2Zn3S4", "space_group": "Ibam", "share_of_atoms": 0.45, "formation_energy_eV_per_atom": -1.173, "structure_is_from": "the Materials Project"}, {"formula": "Li2S", "space_group": "Fm-3m", "share_of_atoms": 0.3, "formation_energy_eV_per_atom": -1.511, "structure_is_from": "the Materials Project"}, {"formula": "Cs2ZnS2", "space_group": "Ibam", "share_of_atoms": 0.25, "formation_energy_eV_per_atom": -1.264, "structure_is_by_analogy": true}], "energy_above_that_mixture_meV_per_atom": -41}, "notes_on_the_results": {"notes": ["Through its 4 S, Li shares edges with 4 Zn, and corners with 4 Li (Li–S–Li 115°). Through its 4 S, Zn shares edges with 4 Li, and corners with 4 Zn (Zn–S–Zn 115°). That count leaves out Cs.", "No moments survive from a start with parallel spins.", "The band gap is direct, at Γ."]}, "run_times": {"relaxation_and_ground_state": ["The learned potential PET-MAD, first guess at the structure, which DFT may not use (5 atoms): 14 s on 4 vCPUs (AMD EPYC).", "r²SCAN single point, 2 runs (5 atoms): 8 s (400 k-points) and 11 s (72 k-points, spin-polarised) on 4 vCPUs (Intel Xeon).", "r²SCAN relaxation (5 atoms, 72 k-points, 4 steps): 8 s on 4 vCPUs (Intel Xeon).", "r²SCAN single point with band energies, 2 runs (5 atoms, 72 k-points): 4 s (bands at 3 k-points) and 7 s (bands at 54 k-points) on 4 vCPUs (Intel Xeon).", "Together these used 3.5 vCPU-minutes."]}}